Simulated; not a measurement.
{"series": "Ions by the loss of X from ZrBr3X, in the gas", "what_changes": "the ligand X", "about": "These values are gathered from the members' own records, and the series may have further members that aren't given here. A pair of members is compared in the methods that have both. The methods disagree on it if two put it in opposite orders, each by more than any stated margin, and it's otherwise too close to tell if one is within that margin. Signs are counted likewise. A percentage is null where the mean size is within the margin. Agreement between methods doesn't show that they're right.", "quantities": [{"quantity": "the threshold at 0 K of dissociative attachment, with the electron on what is lost, in eV", "methods_and_checks": ["A threshold is the least energy that an electron has to bring for the parts at rest, with no barrier or resonance calculated, and a negative one means that the step gives out energy. Single points in PySCF, in a triple-zeta basis with diffuse functions (quadruple zeta for CCSD(T)), on ωB97X-D3(BJ) structures, with a shared spin–orbit shift and, unless the value is vertical, zero-point energy. A member may never have been made. Each ion has the lowest form that any start reached. Other isomers weren't searched for, and may lie lower. Thresholds of attachment aren't checked against measurements."], "members": [{"member": "e⁻ + ZrCpBr3 → ZrBr3 + Cp⁻ (X = Cp)", "ωB97M-V": 2.47, "PBE0-D3(BJ)": 2.48, "r²SCAN-D4": 2.36, "B2GP-PLYP-D3(BJ)": 2.66}, {"member": "e⁻ + ZrClBr3 → ZrBr3 + Cl⁻ (X = Cl)", "ωB97M-V": 1.24, "PBE0-D3(BJ)": 1.33, "r²SCAN-D4": 1.36, "B2GP-PLYP-D3(BJ)": 1.44, "CCSD(T)": 1.35}, {"member": "e⁻ + ZrBr4 → ZrBr3 + Br⁻ (X = Br)", "ωB97M-V": 0.83, "PBE0-D3(BJ)": 0.93, "r²SCAN-D4": 0.95, "B2GP-PLYP-D3(BJ)": 1.09, "CCSD(T)": 0.93}], "agreement": {"margin": 0.05, "all methods": {"on_each_member's_sign": {"agree": 3, "disagree": 0}, "on_each_pair's_order": {"agree": 3, "disagree": 0}}, "PBE0-D3(BJ) against ωB97M-V": {"on_each_member's_sign": {"agree": 3, "disagree": 0}, "on_each_pair's_order": {"agree": 3, "disagree": 0}, "mean_difference": 0.0667, "mean_absolute_difference_as_percent_of_the_mean_size": 4.4, "mean_absolute_difference_in_changes_between_members_as_percent_of_their_mean_size": 5.5}, "r²SCAN-D4 against ωB97M-V": {"on_each_member's_sign": {"agree": 3, "disagree": 0}, "on_each_pair's_order": {"agree": 3, "disagree": 0}, "mean_difference": 0.0433, "mean_absolute_difference_as_percent_of_the_mean_size": 7.7, "mean_absolute_difference_in_changes_between_members_as_percent_of_their_mean_size": 14.0}, "B2GP-PLYP-D3(BJ) against ωB97M-V": {"on_each_member's_sign": {"agree": 3, "disagree": 0}, "on_each_pair's_order": {"agree": 3, "disagree": 0}, "mean_difference": 0.217, "mean_absolute_difference_as_percent_of_the_mean_size": 14.3, "mean_absolute_difference_in_changes_between_members_as_percent_of_their_mean_size": 4.3}, "CCSD(T) against ωB97M-V": {"on_each_member's_sign": {"agree": 2, "disagree": 0}, "on_each_pair's_order": {"agree": 1, "disagree": 0}, "mean_difference": 0.105, "mean_absolute_difference_as_percent_of_the_mean_size": 10.1, "mean_absolute_difference_in_changes_between_members_as_percent_of_their_mean_size": 2.4}}}, {"quantity": "the threshold at 0 K of dissociative ionisation, in eV", "methods_and_checks": ["A threshold is the least energy that an electron has to bring for the parts at rest, with no barrier or resonance calculated, and a negative one means that the step gives out energy. Single points in PySCF, in a triple-zeta basis with diffuse functions (quadruple zeta for CCSD(T)), on ωB97X-D3(BJ) structures, with a shared spin–orbit shift and, unless the value is vertical, zero-point energy. A member may never have been made. Each ion has the lowest form that any start reached. Other isomers weren't searched for, and may lie lower. The check that follows covers only the members that are marked as within it. On 16 measured thresholds of dissociative ionisation (of halomethanes, three hydrides and three carbonyls), ωB97M-V is off by a mean of 0.25 eV (2.1%), which passes the limit of 3% that was set beforehand, as do its trends."], "members": [{"member": "e⁻ + ZrCpBr3 → ZrBr3⁺ + Cp + 2 e⁻ (X = Cp)", "ωB97M-V": 12.0, "PBE0-D3(BJ)": 11.83, "r²SCAN-D4": 11.64, "B2GP-PLYP-D3(BJ)": 12.08}, {"member": "e⁻ + ZrClBr3 → ZrBr3⁺ + Cl + 2 e⁻ (X = Cl)", "ωB97M-V": 12.58, "PBE0-D3(BJ)": 12.47, "r²SCAN-D4": 12.52, "B2GP-PLYP-D3(BJ)": 12.53, "CCSD(T)": 12.57}, {"member": "e⁻ + ZrBr4 → ZrBr3⁺ + Br + 2 e⁻ (X = Br)", "ωB97M-V": 11.81, "PBE0-D3(BJ)": 11.82, "r²SCAN-D4": 11.87, "B2GP-PLYP-D3(BJ)": 11.92, "CCSD(T)": 11.89}], "agreement": {"margin": 0.05, "all methods": {"on_each_member's_sign": {"agree": 3, "disagree": 0}, "on_each_pair's_order": {"agree": 2, "disagree": 1}}, "PBE0-D3(BJ) against ωB97M-V": {"on_each_member's_sign": {"agree": 3, "disagree": 0}, "on_each_pair's_order": {"agree": 2, "disagree": 0, "too_close_to_tell": 1}, "mean_difference": -0.09, "mean_absolute_difference_as_percent_of_the_mean_size": 0.8, "mean_absolute_difference_in_changes_between_members_as_percent_of_their_mean_size": 23.4}, "r²SCAN-D4 against ωB97M-V": {"on_each_member's_sign": {"agree": 3, "disagree": 0}, "on_each_pair's_order": {"agree": 2, "disagree": 1}, "mean_difference": -0.12, "mean_absolute_difference_as_percent_of_the_mean_size": 1.3, "mean_absolute_difference_in_changes_between_members_as_percent_of_their_mean_size": 54.5}, "B2GP-PLYP-D3(BJ) against ωB97M-V": {"on_each_member's_sign": {"agree": 3, "disagree": 0}, "on_each_pair's_order": {"agree": 3, "disagree": 0}, "mean_difference": 0.0467, "mean_absolute_difference_as_percent_of_the_mean_size": 0.7, "mean_absolute_difference_in_changes_between_members_as_percent_of_their_mean_size": 20.8}, "CCSD(T) against ωB97M-V": {"on_each_member's_sign": {"agree": 2, "disagree": 0}, "on_each_pair's_order": {"agree": 1, "disagree": 0}, "mean_difference": 0.035, "mean_absolute_difference_as_percent_of_the_mean_size": 0.4, "mean_absolute_difference_in_changes_between_members_as_percent_of_their_mean_size": 11.7}}}, {"quantity": "the threshold at 0 K of dissociative attachment, with the electron on what remains, in eV", "methods_and_checks": ["A threshold is the least energy that an electron has to bring for the parts at rest, with no barrier or resonance calculated, and a negative one means that the step gives out energy. Single points in PySCF, in a triple-zeta basis with diffuse functions (quadruple zeta for CCSD(T)), on ωB97X-D3(BJ) structures, with a shared spin–orbit shift and, unless the value is vertical, zero-point energy. A member may never have been made. Each ion has the lowest form that any start reached. Other isomers weren't searched for, and may lie lower. Thresholds of attachment aren't checked against measurements."], "members": [{"member": "e⁻ + ZrCpBr3 → ZrBr3⁻ + Cp (X = Cp)", "note": "The singlet of ZrBr3⁻ lies too close to its triplet to be sure of its spin.", "ωB97M-V": 2.7, "PBE0-D3(BJ)": 2.69, "r²SCAN-D4": 2.57, "B2GP-PLYP-D3(BJ)": 3.08}, {"member": "e⁻ + ZrClBr3 → ZrBr3⁻ + Cl (X = Cl)", "note": "The singlet of ZrBr3⁻ lies too close to its triplet to be sure of its spin.", "ωB97M-V": 3.27, "PBE0-D3(BJ)": 3.33, "r²SCAN-D4": 3.45, "B2GP-PLYP-D3(BJ)": 3.53, "CCSD(T)": 3.39}, {"member": "e⁻ + ZrBr4 → ZrBr3⁻ + Br (X = Br)", "note": "The singlet of ZrBr3⁻ lies too close to its triplet to be sure of its spin.", "ωB97M-V": 2.51, "PBE0-D3(BJ)": 2.68, "r²SCAN-D4": 2.8, "B2GP-PLYP-D3(BJ)": 2.92, "CCSD(T)": 2.71}], "agreement": {"margin": 0.05, "all methods": {"on_each_member's_sign": {"agree": 3, "disagree": 0}, "on_each_pair's_order": {"agree": 2, "disagree": 1}}, "PBE0-D3(BJ) against ωB97M-V": {"on_each_member's_sign": {"agree": 3, "disagree": 0}, "on_each_pair's_order": {"agree": 2, "disagree": 0, "too_close_to_tell": 1}, "mean_difference": 0.0733, "mean_absolute_difference_as_percent_of_the_mean_size": 2.8, "mean_absolute_difference_in_changes_between_members_as_percent_of_their_mean_size": 23.7}, "r²SCAN-D4 against ωB97M-V": {"on_each_member's_sign": {"agree": 3, "disagree": 0}, "on_each_pair's_order": {"agree": 2, "disagree": 1}, "mean_difference": 0.113, "mean_absolute_difference_as_percent_of_the_mean_size": 7.1, "mean_absolute_difference_in_changes_between_members_as_percent_of_their_mean_size": 55.3}, "B2GP-PLYP-D3(BJ) against ωB97M-V": {"on_each_member's_sign": {"agree": 3, "disagree": 0}, "on_each_pair's_order": {"agree": 3, "disagree": 0}, "mean_difference": 0.35, "mean_absolute_difference_as_percent_of_the_mean_size": 12.4, "mean_absolute_difference_in_changes_between_members_as_percent_of_their_mean_size": 19.7}, "CCSD(T) against ωB97M-V": {"on_each_member's_sign": {"agree": 2, "disagree": 0}, "on_each_pair's_order": {"agree": 1, "disagree": 0}, "mean_difference": 0.16, "mean_absolute_difference_as_percent_of_the_mean_size": 5.5, "mean_absolute_difference_in_changes_between_members_as_percent_of_their_mean_size": 10.5}}}]}